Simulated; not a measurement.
{"subject": "A step of wet etching: the Si–C bond of Si(OH)₂F–CH₃, attacked in water by water, helped by NH₃, with 3 further water molecules", "context": "The cluster is a free molecule that stands for one site of a low-k organosilicate, with no lattice to hold it. The etchant is met in ammonia and the SC-1 clean. Clusters and etchants are crossed systematically, so this needn't be a workable etch, and one step's rate isn't a film's etch rate.", "cluster_smiles": "O[Si:1](O)(F)[CH3:2]", "etchant_smiles": "[OH2:3].N", "numbered_atoms": "1 is the centre, 2 leaves it, and 3 or an atom like it attacks. Protons on N, O, S and halogens are free to move, so the names are of the starting forms.", "total_charge": 0, "method": {"search": "A learned potential (OrbMol-v2), with a correction for the solvent that we fitted to DFT, searched at random for the complexes, intermediates and saddles, with protons passing directly or by way of the other molecules. It kept only paths on which the named etchant breaks the named bond, though a water may bind the centre too, and which leave the cluster's other bonds whole. So an attack by another of the molecules, on another bond or on a capping group may be faster. Most of that search ran on a quicker network that we taught to copy the potential, which then refined the lowest. All structures are closed shells, so no path by way of radicals, or of the solid's own electrons and holes, was searched.", "structures_and_vibrations": "B3LYP-D4 in PySCF, in a C-PCM continuum of water with SMD's radii (but at least 2 Å for metals), then converged the lowest candidates, followed each saddle downhill to both its ends by relaxations in short steps, and gave the vibrations, by differences of its forces. Its basis is def2-SVP on H to F, and def2-TZVP on heavier atoms without the main groups' f functions, with diffuse functions on N, chalcogens and halogens. Every structure, vibration and energy here is from DFT or beyond. ", "energies": "Final energies are single points by PySCF, in the def2-TZVPD basis with density fitting, in SMD's continuum of water at 25 °C, with SMD18's radii for Br and I and at least 2 Å for each metal. Elements past Kr have def2's scalar-relativistic core potentials, and there is no other relativity, no spin–orbit coupling and no counterpoise correction. The second continuum is C-PCM, with 1.2 times the van der Waals radii (1.32 Å for H, and at least 2.4 Å for metals) and no surface tensions. The values in a vacuum are on the same structures. There most ions with two or more negative charges don't bind their last electrons, which only the basis holds in. CCSD(T) is a composite estimate of its basis limit in a vacuum, with ωB97M-V's solvation energy added: Hartree–Fock in quadruple zeta, MP2's correlation extrapolated from triple and quadruple zeta (both by PySCF), and Psi4's DLPNO-CCSD(T) less its local MP2 in triple zeta, with its normal cut-offs, but for a tight one on pairs and looser ones on triples. The bases are jun-cc-pV(n+d)Z for H, B to F and Al to Cl, cc-pwCVnZ for the d block, and aug-cc-pwCVnZ less its highest diffuse shell for the heavier p block, with core potentials from Cu on. The d block's outer cores and the heavier p block's d shells are correlated, and other cores are frozen. On 14 small reactions of ours, the local approximation was 0.014 eV (0.6% of their mean size) from canonical CCSD(T) on average, and at most 0.04 eV (3%), and bound every complex a little too weakly.", "charges_and_bond_orders": "Charges, Wiberg's bond orders (both in intrinsic atomic orbitals) and frontier levels are ωB97M-V's in SMD. Atoms are numbered by their lines in that point's own structure, and angles are in degrees.", "free_energies": "A free energy adds to each method's energy the zero-point and thermal terms of a rigid rotor and harmonic oscillator, with Grimme's free-rotor entropy for soft modes, at 1 mol/L. Each state is the lowest arrangement that was found for it, with no symmetry number or entropy of conformers, so values are for one bond. Changes of conformer and of hydrogen bonds, the moves of protons away from an intermediate's centre or within the reactants' and products' complexes, and a metal's uptake of water are all taken to be fast.", "barriers_and_rates": "The barrier is the largest rise in free energy along the path, from the separate reactants, their complex, or any intermediate that is reached before that rise's top. B3LYP-D4, with estimated thermal terms, judges which minima off the path are so reached. But where such a minimum seemed deep enough to raise the barrier, and its way in lay within about 30 kJ/mol of that top, ωB97M-V at 25 °C settles it for all methods. Every method's barrier is along the path that is lowest by ωB97M-V, which needn't be its own lowest. Rates are Eyring's, with no tunnelling or recrossing. The continuum is that of pure water at 25 °C at every temperature, which is a rough stand-in for a hot or concentrated bath, and its own entropy is counted in the energy. Bringing molecules together costs a gas's entropy here, so a barrier from the separate reactants probably grows too fast with temperature, by roughly 15 kJ/mol in 100 K, and these rates give no reliable activation energy."}, "known_errors": "These calculations missed their check against measurements, in every method. On 31 measured rates of molecules in water, ωB97M-V's barriers are 13 kJ/mol (17%) off on average, which is over a hundredfold in rate. It orders 49 of 53 clearly different pairs of molecules' rates rightly, but its differences are about as far off as the measured ones are large. Against 19 etch rates of Si, Ge and their compounds, each taken as one site's barrier, it's 27 kJ/mol (30%) off, and orders only 16 of 21 clear pairs rightly, so it doesn't predict selectivities. Its 22 activation energies are 30 kJ/mol (51%) too low on average. No molecule tested an oxidation, fluoride's attack on Si, or any bond of Si or Ge but Si–O, and nothing tested HfO₂, ZrO₂, a low-k film or any III–V compound but AlN. Water's own path also runs in such a bath, so a barrier above water's doesn't mean that this etchant slows the step. In our own tests, three new searches in place of the one, with an earlier and less thorough way of following them up, moved 102 barriers by 4 kJ/mol (6%) on average, 13 of them by over 10, and by at most 26. Converging and vibrating the structures again in a triple-zeta basis on every atom moved 21 smaller cases' barriers by 1.2 kJ/mol (1.4%) on average, and by at most 4. The forces leave out the grid's response. Adding it, on a finer grid, moved 34 structures' free energies by 0.3 kJ/mol on average (0.4% of a typical barrier), and by at most 3.", "separate_reactants": {"about": "The zero of every level is the cluster alone at 1 mol/L, and the etchant together with its waters at 1 mol/L, each in the continuum.", "cluster": {"centre": "Si2", "centre's_charge": 1.91, "centre's_neighbours": [{"atoms": "Si2–C1", "group": "CH₃, which leaves", "length_ang": 1.829, "bond_order": 0.83, "charge": -0.95}, {"atoms": "Si2–O3", "group": "OH", "length_ang": 1.637, "bond_order": 0.77, "charge": -0.91, "hydrogen_bonds_accepted": 0, "angle_from_the_leaving_atom": 110}, {"atoms": "Si2–O4", "group": "OH", "length_ang": 1.637, "bond_order": 0.77, "charge": -0.91, "hydrogen_bonds_accepted": 0, "angle_from_the_leaving_atom": 110}, {"atoms": "Si2–F5", "group": "F", "length_ang": 1.627, "bond_order": 0.61, "charge": -0.6, "hydrogen_bonds_accepted": 0, "angle_from_the_leaving_atom": 110}], "highest_filled_eV": -11.756, "lowest_empty_eV": 0.713}, "etchant_with_its_waters": {"molecules": "NH₃ + 4 H₂O", "highest_filled_eV": -10.638, "imaginary_modes_counted_as_real_per_cm": ["34i"]}}, "mechanism": "associative: the centre takes a new group, and the bond breaks afterwards", "lowest_path_found": [{"point": "the reactants' complex", "molecules": "SiCH₄O₂F⁻ + NH₄⁺ + 4 H₂O", "free_energy_at_25_C_kJ_per_mol": {"ωB97M-V": 16.7, "PBE0-D3(BJ)": 7.9, "r²SCAN-D4": 4.3, "LC-ωPBE-D3(BJ)": 13.0, "CCSD(T)": 20.1, "ωB97M-V in C-PCM": 19.2}, "energy_without_thermal_terms_by_ωB97M-V_kJ_per_mol": -47.7, "centre": "Si2", "centre's_charge": 1.84, "centre's_neighbours": [{"atoms": "Si2–C5", "group": "CH₃, which leaves", "length_ang": 1.849, "bond_order": 0.79, "charge": -0.95}, {"atoms": "Si2–O1", "group": "OH", "length_ang": 1.65, "bond_order": 0.76, "charge": -0.94, "hydrogen_bonds_accepted": 0, "angle_from_the_leaving_atom": 108}, {"atoms": "Si2–O3", "group": "O", "length_ang": 1.597, "bond_order": 0.92, "charge": -1.04, "hydrogen_bonds_accepted": 3, "angle_from_the_leaving_atom": 116}, {"atoms": "Si2–F4", "group": "F", "length_ang": 1.649, "bond_order": 0.57, "charge": -0.61, "hydrogen_bonds_accepted": 0, "angle_from_the_leaving_atom": 106}]}, {"point": "saddle 1", "what": "Between the two ends of its descents, Si2–O6 forms and H17 moves from O6 to N7.", "unstable_mode_per_cm": "732i", "that_mode_mostly_changes": ["N7–H17", "O6–H17"], "free_energy_at_25_C_kJ_per_mol": {"ωB97M-V": 50.5, "PBE0-D3(BJ)": 50.6, "r²SCAN-D4": 42.3, "LC-ωPBE-D3(BJ)": 48.7, "CCSD(T)": 55.6, "ωB97M-V in C-PCM": 59.9}, "energy_without_thermal_terms_by_ωB97M-V_kJ_per_mol": -4.4, "centre": "Si2", "centre's_charge": 1.82, "centre's_neighbours": [{"atoms": "Si2–C5", "group": "CH₃, which leaves", "length_ang": 1.873, "bond_order": 0.76, "charge": -0.93}, {"atoms": "Si2–O1", "group": "OH", "length_ang": 1.669, "bond_order": 0.74, "charge": -0.94, "hydrogen_bonds_accepted": 0, "angle_from_the_leaving_atom": 120}, {"atoms": "Si2–O3", "group": "OH", "length_ang": 1.683, "bond_order": 0.7, "charge": -0.92, "hydrogen_bonds_accepted": 0, "angle_from_the_leaving_atom": 121}, {"atoms": "Si2–F4", "group": "F", "length_ang": 1.71, "bond_order": 0.49, "charge": -0.66, "hydrogen_bonds_accepted": 0, "angle_from_the_leaving_atom": 96}, {"atoms": "Si2–O6", "group": "OH₂", "length_ang": 1.979, "bond_order": 0.37, "charge": -0.77, "hydrogen_bonds_accepted": 1, "angle_from_the_leaving_atom": 87}], "other_changing_bonds": [{"atoms": "O6–H17", "length_ang": 1.181, "bond_order": 0.46}, {"atoms": "N7–H17", "length_ang": 1.327, "bond_order": 0.41}]}, {"point": "intermediate 1", "what": "an adduct", "molecules": "SiCH₆O₃F⁻ + NH₄⁺ + 3 H₂O", "free_energy_at_25_C_kJ_per_mol": {"ωB97M-V": 33.5, "PBE0-D3(BJ)": 34.2, "r²SCAN-D4": 27.6, "LC-ωPBE-D3(BJ)": 33.1, "CCSD(T)": 42.2, "ωB97M-V in C-PCM": 38.7}, "energy_without_thermal_terms_by_ωB97M-V_kJ_per_mol": -41.8, "centre": "Si2", "centre's_charge": 1.81, "centre's_neighbours": [{"atoms": "Si2–C5", "group": "CH₃, which leaves", "length_ang": 1.875, "bond_order": 0.76, "charge": -0.93}, {"atoms": "Si2–O1", "group": "OH", "length_ang": 1.756, "bond_order": 0.56, "charge": -0.91, "hydrogen_bonds_accepted": 1, "angle_from_the_leaving_atom": 94}, {"atoms": "Si2–O3", "group": "OH", "length_ang": 1.685, "bond_order": 0.71, "charge": -0.92, "hydrogen_bonds_accepted": 0, "angle_from_the_leaving_atom": 121}, {"atoms": "Si2–F4", "group": "F", "length_ang": 1.857, "bond_order": 0.38, "charge": -0.65, "hydrogen_bonds_accepted": 1, "angle_from_the_leaving_atom": 89}, {"atoms": "Si2–O9", "group": "OH", "length_ang": 1.705, "bond_order": 0.66, "charge": -0.89, "hydrogen_bonds_accepted": 1, "angle_from_the_leaving_atom": 121}]}, {"point": "saddle 2", "what": "Between the two ends of its descents, Si2–C5 breaks and H11 moves from O1 to C5.", "unstable_mode_per_cm": "1308i", "that_mode_mostly_changes": ["C5–H11", "O1–H11"], "free_energy_at_25_C_kJ_per_mol": {"ωB97M-V": 153.8, "PBE0-D3(BJ)": 146.6, "r²SCAN-D4": 136.5, "LC-ωPBE-D3(BJ)": 157.3, "CCSD(T)": 161.1, "ωB97M-V in C-PCM": 155.2}, "energy_without_thermal_terms_by_ωB97M-V_kJ_per_mol": 95.7, "centre": "Si2", "centre's_charge": 1.92, "centre's_neighbours": [{"atoms": "Si2–C5", "group": "CH₃, which leaves", "length_ang": 2.458, "bond_order": 0.24, "charge": -0.98}, {"atoms": "Si2–O1", "group": "OH", "length_ang": 1.651, "bond_order": 0.72, "charge": -0.97, "hydrogen_bonds_accepted": 2, "angle_from_the_leaving_atom": 76}, {"atoms": "Si2–O3", "group": "OH", "length_ang": 1.653, "bond_order": 0.74, "charge": -0.91, "hydrogen_bonds_accepted": 0, "angle_from_the_leaving_atom": 87}, {"atoms": "Si2–F4", "group": "F", "length_ang": 1.653, "bond_order": 0.56, "charge": -0.62, "hydrogen_bonds_accepted": 0, "angle_from_the_leaving_atom": 175}, {"atoms": "Si2–O9", "group": "OH", "length_ang": 1.666, "bond_order": 0.7, "charge": -0.88, "hydrogen_bonds_accepted": 1, "angle_from_the_leaving_atom": 88}], "other_changing_bonds": [{"atoms": "O1–H11", "length_ang": 1.144, "bond_order": 0.48}, {"atoms": "C5–H11", "length_ang": 1.537, "bond_order": 0.31}]}, {"point": "the products' complex", "molecules": "SiH₂O₃F⁻ + CH₄ + NH₄⁺ + 3 H₂O", "free_energy_at_25_C_kJ_per_mol": {"ωB97M-V": -75.6, "PBE0-D3(BJ)": -76.4, "r²SCAN-D4": -89.1, "LC-ωPBE-D3(BJ)": -74.6, "CCSD(T)": -74.6, "ωB97M-V in C-PCM": -69.1}, "energy_without_thermal_terms_by_ωB97M-V_kJ_per_mol": -132.6, "centre": "Si2", "centre's_charge": 1.93, "centre's_neighbours": [{"atoms": "Si2–C5", "group": "CH₄, which leaves", "length_ang": 4.069, "bond_order": 0, "charge": -0.67}, {"atoms": "Si2–O1", "group": "OH", "length_ang": 1.644, "bond_order": 0.73, "charge": -0.95, "hydrogen_bonds_accepted": 0}, {"atoms": "Si2–O3", "group": "OH", "length_ang": 1.641, "bond_order": 0.74, "charge": -0.96, "hydrogen_bonds_accepted": 0}, {"atoms": "Si2–F4", "group": "F", "length_ang": 1.635, "bond_order": 0.58, "charge": -0.61, "hydrogen_bonds_accepted": 0}, {"atoms": "Si2–O8", "group": "O", "length_ang": 1.582, "bond_order": 0.96, "charge": -1.09, "hydrogen_bonds_accepted": 2}]}], "barrier": {"at_25_C_kJ_per_mol": {"ωB97M-V": 153.8, "PBE0-D3(BJ)": 146.6, "r²SCAN-D4": 136.5, "LC-ωPBE-D3(BJ)": 157.3, "CCSD(T)": 161.1, "ωB97M-V in C-PCM": 155.2}, "range_over_the_methods_kJ_per_mol": 24.6, "that_range_as_percent_of_ωB97M-V's_barrier": 16, "by_ωB97M-V_it_runs": "from the separate reactants to saddle 2", "its_parts_by_ωB97M-V_kJ_per_mol": {"energy_in_a_vacuum": 81.0, "the_continuum": 14.7, "zero_point_energy": 3.2, "thermal_enthalpy": -2.4, "minus_T_times_entropy": 57.2}, "the_same_rise_by_the_structures'_B3LYP-D4_kJ_per_mol": 167.6}, "rates": [{"celsius": 25, "barrier_by_ωB97M-V_kJ_per_mol": 153.8, "log10_of_the_rate_per_second_with_1_mol_per_L_of_etchant": {"ωB97M-V": -14.1, "PBE0-D3(BJ)": -12.9, "r²SCAN-D4": -11.1, "LC-ωPBE-D3(BJ)": -14.8, "CCSD(T)": -15.4, "ωB97M-V in C-PCM": -14.4}, "log10_of_the_dilute_rate_constant_from_the_separate_reactants_by_ωB97M-V_L_per_mol_s": -14.1}, {"celsius": 80, "barrier_by_ωB97M-V_kJ_per_mol": 164.7, "log10_of_the_rate_per_second_with_1_mol_per_L_of_etchant": {"ωB97M-V": -11.5, "PBE0-D3(BJ)": -10.4, "r²SCAN-D4": -8.9, "LC-ωPBE-D3(BJ)": -12.0, "CCSD(T)": -12.6, "ωB97M-V in C-PCM": -11.7}}], "net_reaction": {"about": "That bond's reaction with the neutral reagent, between separate molecules in the continuum with no explicit water, each at 1 mol/L but for water, which is pure. Against eight measured equilibria, ωB97M-V's net reactions are 28 kJ/mol (109%) too favourable for the four in which HF replaces a borate's OH, and 6 (47%) off on average for the rest.", "smiles": "C[Si](O)(O)F + O >> C + O[Si](O)(O)F", "free_energy_at_25_C_kJ_per_mol": {"ωB97M-V": -93.9, "PBE0-D3(BJ)": -88.8, "r²SCAN-D4": -99.0, "LC-ωPBE-D3(BJ)": -89.0, "CCSD(T)": -96.0, "ωB97M-V in C-PCM": -102.4}, "energy_without_thermal_terms_by_ωB97M-V_kJ_per_mol": -82.8}, "other_saddles_or_held_points": {"about": "These are the structures' own B3LYP-D4 energies, with no thermal terms, above the reactants' complex. None is on the paths above.", "list": [{"between": ["the reactants' complex", "an adduct"], "is_a_saddle": true, "energy_kJ_per_mol": 120.4, "changing_bonds_ang": ["Si–N 2.14", "O–H 1.15", "O–H 1.28", "O–H 1.59"]}]}, "starts_in_the_search": 8541, "series": ["Si–CH₃, with OH or F on the centre, in which what changes is the number of F groups on the centre", "Si(OH)₂F–CH₃ with each etchant"], "structures_ang": {"the separate cluster": ["C 1.199 0.832 0.061", "Si -0.300 -0.211 0.174", "O -0.021 -1.671 -0.510", "O -1.580 0.573 -0.477", "F -0.668 -0.489 1.735", "H 2.050 0.339 0.557", "H 1.465 1.008 -0.993", "H 1.029 1.806 0.545", "H -0.723 -2.337 -0.564", "H -2.451 0.149 -0.529"], "the reactants' complex": ["O -1.758 1.185 -0.370", "Si -1.483 -0.400 -0.006", "O -0.064 -0.661 0.677", "F -1.493 -1.182 -1.458", "C -2.955 -1.034 0.916", "O 1.663 0.640 -2.768", "N 1.406 1.478 1.265", "O 1.971 -1.296 -0.886", "O 0.485 2.522 -1.227", "O 0.234 -2.439 2.639", "H 0.449 3.382 -1.672", "H 1.122 1.957 2.125", "H -3.031 -0.550 1.903", "H -3.889 -0.836 0.365", "H -2.874 -2.121 1.076", "H 1.778 -0.113 -2.129", "H 1.058 0.306 -3.446", "H 2.404 1.251 1.323", "H 0.823 0.586 1.115", "H 1.231 2.091 0.446", "H 1.849 -2.197 -1.220", "H 1.178 -1.120 -0.295", "H -0.998 1.720 -0.707", "H 0.920 1.894 -1.865", "H -0.127 -3.274 2.308", "H 0.100 -1.790 1.890"], "saddle 1": ["O 0.910 1.817 -0.977", "Si 1.773 0.558 -0.302", "O 2.213 -0.744 -1.274", "F 3.245 1.335 -0.692", "C 2.072 0.512 1.546", "O 0.085 -0.410 0.056", "N -1.519 0.576 1.713", "O -1.614 -0.903 -2.117", "O -1.876 1.770 -1.372", "O 0.495 -2.892 1.219", "H -0.067 1.750 -1.027", "H 1.602 -1.493 -1.246", "H 2.113 -0.529 1.904", "H 3.012 1.009 1.828", "H 1.250 1.005 2.089", "H -0.459 -0.627 -0.734", "H -0.667 0.063 0.834", "H -1.407 1.591 1.788", "H -2.487 0.395 1.434", "H -1.385 0.179 2.646", "H -1.244 -1.109 -2.989", "H -2.328 -1.547 -1.983", "H -2.076 2.347 -2.124", "H -1.923 0.857 -1.731", "H -0.068 -3.499 0.716", "H 0.350 -2.012 0.797"], "intermediate 1": ["O 0.586 0.670 -2.386", "Si 1.321 0.814 -0.798", "O 2.668 1.625 -1.405", "F 2.143 0.868 0.867", "C -0.131 1.762 -0.083", "O 0.788 -0.096 2.946", "N -1.561 -1.314 1.987", "O -1.043 -2.078 -0.637", "O 1.432 -0.881 -0.659", "O -1.980 -0.158 -2.424", "H 1.091 0.123 -3.005", "H -1.782 -2.134 2.563", "H 0.191 2.508 0.659", "H -0.715 2.269 -0.865", "H -0.810 1.064 0.433", "H 0.598 0.646 3.540", "H 1.298 0.299 2.197", "H 3.325 1.819 -0.721", "H -2.347 -0.657 2.036", "H -0.695 -0.848 2.353", "H -1.414 -1.611 0.985", "H -1.518 -1.492 -1.271", "H 1.892 -1.161 0.146", "H -0.117 -1.735 -0.674", "H -2.177 -0.482 -3.316", "H -1.042 0.178 -2.470"], "saddle 2": ["O 0.406 0.785 0.423", "Si -1.243 0.735 0.482", "O -2.134 2.126 0.537", "F -1.554 0.419 -1.111", "C -0.591 1.191 2.808", "O 1.825 -0.473 -3.202", "N 1.369 -1.648 -0.640", "O -1.144 -2.982 -0.279", "O -1.967 -0.662 1.032", "O 1.692 1.841 -1.734", "H 0.252 0.990 1.538", "H -2.120 2.596 1.382", "H -0.239 2.202 3.087", "H -1.649 1.135 3.123", "H -0.047 0.457 3.430", "H 2.707 -0.548 -3.596", "H 1.809 0.417 -2.767", "H 1.145 -0.761 -0.134", "H 0.525 -2.259 -0.602", "H 2.166 -2.120 -0.202", "H -1.538 -2.200 0.173", "H -1.674 -3.098 -1.082", "H 1.597 -1.398 -1.626", "H -1.932 -0.799 1.990", "H 1.127 2.536 -2.102", "H 1.212 1.518 -0.929"], "the products' complex": ["O -0.075 -2.086 -1.703", "Si 0.108 -0.488 -2.043", "O 1.685 -0.091 -1.824", "F -0.092 -0.497 -3.666", "C 1.160 -0.016 1.859", "O 2.279 2.353 -0.786", "N -2.263 -0.405 0.750", "O -0.937 0.479 -1.353", "O -0.644 -2.801 0.913", "O -0.361 2.862 -0.445", "H -0.229 -2.347 -0.766", "H 1.908 0.799 -1.447", "H 0.539 -0.300 2.721", "H 1.945 0.682 2.184", "H 0.533 0.466 1.097", "H 1.349 2.650 -0.606", "H 2.686 2.256 0.089", "H -3.255 -0.563 0.553", "H -1.808 -1.304 0.992", "H -2.179 0.244 1.538", "H -0.612 1.963 -0.830", "H -1.757 -0.006 -0.122", "H -1.000 -3.698 1.012", "H 0.112 -2.758 1.520", "H 1.624 -0.914 1.428", "H -0.715 3.517 -1.064"]}, "run_times": ["search by a learned potential (OrbMol-v2) plus a model of solvation (26 atoms): 873 s on 32 vCPUs (AMD EPYC).", "convergence of saddles, with the descents to their ends, by B3LYP-D4 in C-PCM water, in PySCF, 4 runs (26 atoms): 72 to 622 s each on 8 vCPUs (AMD EPYC, Intel Xeon).", "relaxation of the lowest candidates by B3LYP-D4 in C-PCM water, in PySCF, 3 runs (26 atoms): 417 to 522 s each on 8 vCPUs (AMD EPYC, Intel Xeon).", "vibrations by B3LYP-D4 in C-PCM water, in PySCF, 5 runs (26 atoms): 532 to 731 s each on 16 vCPUs (AMD EPYC, Intel Xeon).", "search by a learned potential (OrbMol-v2) plus a model of solvation, 4 runs (3 to 10 atoms): 10 to 195 s each on 4 vCPUs (AMD EPYC).", "relaxation of the lowest candidates by B3LYP-D4 in C-PCM water, in PySCF, 5 runs (3 to 16 atoms): 17 to 155 s each on 4 vCPUs (AMD EPYC).", "vibrations by B3LYP-D4 in C-PCM water, in PySCF, 5 runs (3 to 16 atoms): 7 to 267 s each on 4 vCPUs (AMD EPYC, Intel Xeon).", "search by a learned potential (OrbMol-v2) plus a model of solvation (16 atoms): 433 s on 16 vCPUs (AMD EPYC).", "def2-TZVPD single points in PySCF, in four functionals in SMD water, and in ωB97M-V also in C-PCM and a vacuum, 10 runs (3 to 26 atoms): 18 to 887 s each on 4 vCPUs (AMD EPYC, Intel Xeon)."]}